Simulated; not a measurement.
{"formula": "K2LiFeCl6", "space_group": "Fm-3m", "property": "refractive index and optical absorption", "method": {"name": "r²SCAN+U by independent particles, moved to HSE06's gap, without excitons, local fields, phonons or spin–orbit coupling", "program": "dft", "known_error": "We have no test on magnets, and in our tests on 54 other crystals with direct gaps over 1.2 eV, it missed the refractive index measured below the gap by 3% on average."}, "notes": ["In a magnet one shift for all transitions is crude, and those within an ion's own shell, which colour many such crystals, are missing. Its magnetic order, with its orbitals, has less symmetry than the given structure, and so adds to any difference between polarisations. Domains, or warmth, would average that part out.", "The onsets share the error of HSE06's gap. In our tests on 44 magnetic insulators of 3d metals, HSE06 missed the measured gap, mostly an edge of absorption, by 0.7 eV on average, and was usually too wide.", "The remaining notes are on the crystal's structure and ground state.", "In our tests on five chlorides and bromides, the gap in r²SCAN with a U was up to 1.5 eV too narrow.", "r²SCAN+U can choose the wrong magnetic order, or give one to a crystal that really has none."], "caution": "Some of these results are doubtful; see the notes after them.", "structure": {"cell": {"a": 9.844}, "sites": [["K", "8c", 0.25, 0.25, 0.25], ["Li", "4a", 0, 0, 0], ["Fe", "4b", 0.5, 0.5, 0.5], ["Cl", "24e", 0.2573, 0, 0]], "relaxed_in": "r²SCAN+U (U = 2.5 eV on Fe)", "starting_structure": "a calculated one from the Open Quantum Materials Database"}, "values": {"refractive_index_at_long_wavelengths": 1.81, "electronic_permittivity": 3.29, "refractive_index_at_589_nm": 1.9, "abbe_number": 10, "onset_of_direct_absorption_at_1_per_μm_eV": 3.12, "onset_above_band_gap_eV": 0.24, "onset_of_direct_absorption_at_10_per_μm_eV": 3.4, "direct_absorption_at_589_nm_per_μm": 0, "efficiency_of_an_ideal_solar_cell_0.5_μm_thick_by_direct_absorption_percent": 3.5}, "ground_state": {"method": "r²SCAN+U", "program": "dft", "energy_above_hull_meV_per_atom": 9, "magnetic_order": "antiferromagnetic"}, "notes_on_the_results": {"notes": ["Every transition is moved up by 0.75 eV, which makes the least direct gap 2.89 eV, as in HSE06. That is also its band gap, to within 0.02 eV.", "The transition across r²SCAN+U's least direct gap is forbidden or nearly so: its Kane energy 2|p|²/m is under 0.01 eV. No transition at that point up to 3.0 eV higher has a mean Kane energy of 1 eV.", "The polarisations' onsets lie close together: their spread, from where one reaches 1 per μm to where all do, is 0.03 eV.", "Up to 10 eV, the mean ε₂, smoothed by 0.1 eV, has peaks of 4.6 at 3.7 eV, 2.3 at 5.5 eV and 0.77 at 8.1 eV.", "Sunlight (AM1.5G) offers 2.5 mA/cm² above the band gap of 2.88 eV, of which a film 500 nm thick on a mirror, with no reflection at its front, absorbs 1.5. With only the radiative loss of a perfect absorber with that gap, a film's efficiency would be 3.5%.", "The order of its spins splits polarisations that the given structure makes alike, so the spread of the onsets is unsure, and the birefringence may owe something to that order.", "The remaining notes are on the crystal's structure and ground state.", "Another structure of this formula, one from our own calculations in space group P2_1/c, lies 6 meV per atom below the crystal."]}, "run_times": {"this_property": ["HSE06 single point with band energies (20 atoms, 3×3×3 k-mesh, bands at 5 k-points, spin-polarised): 67 s on 16 vCPUs (Intel Xeon).", "r²SCAN+U single point with independent-particle optics (20 atoms, 108 k-points, 177 bands, k·p interpolation between the k-points, spin-polarised): 34 s on 16 vCPUs (AMD EPYC).", "r²SCAN+U single point with independent-particle optics (20 atoms, 108 k-points, 1 k-point for the optics, 45 empty bands, spin-polarised): 35 s on 16 vCPUs (Intel Xeon).", "Together these used 36 vCPU-minutes."]}}